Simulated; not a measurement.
{"material": "amorphous Si₈₃H₁₀N₇ at 2.344 g/cm³", "nominal_atomic_percent": {"H": 10.0, "N": 7.0, "Si": 83.0}, "how_its_cells_were_made": "Learned potentials (NEPs) cooled 6 melts of about 106 atoms (starting temperature 1900 to 2400 K) at 4.7 to 81 K/ps, at the stated density. Of several coolings of each, the amorphous one of lowest energy was annealed by the learned potential PET-MAD. The amorphous ones were 4 from NEP89 and 2 from the NEP fitted to PBEsol. VASP, in r²SCAN+rVV10 without spin, then relaxed each glass's atoms at 0 K. Springs hindered gas molecules from forming while it was hot. The density is an input. So fast a quench leaves far more dangling bonds than a real film has, and the composition may really crystallise or unmix.", "cell": "Number 6 of 6. One cell's values scatter about the glass's.", "atoms_in_the_cell": {"H": 11, "N": 7, "Si": 88}, "structure": {"method": "A learned potential's quench, last relaxed in r²SCAN+rVV10 by our DFT code.", "cubic_cell_side_angstrom": 12.228, "positions_angstrom": {"H": [[0.15, 9.04, 11.68], [5.09, 2.95, 6.28], [3.98, 8.4, 3.92], [8.72, 1.07, 10.4], [9.66, 8.77, 1.86], [8.52, 10.73, 3.68], [8.57, 10.97, 1.9], [2.1, 10.65, 0.82], [3.6, 8.73, 1.06], [7.55, 11.76, 10.04], [6.66, 10.84, 2.52]], "N": [[7.23, 5.47, 3.66], [7.36, 4.09, 6.18], [4.65, 4.27, 11.63], [2.34, 3.2, 0.77], [5.11, 5.2, 7.44], [5.8, 11.21, 8.29], [0.3, 11.45, 2.5]], "Si": [[6.48, 8.09, 1.78], [12.12, 4.92, 11.04], [11.67, 11.06, 4.02], [1.54, 5.84, 9.7], [5.95, 10.79, 3.82], [10.64, 12.14, 8.23], [3.42, 9.17, 10.46], [6.76, 7.09, 11.88], [6.38, 9.2, 5.47], [7.6, 3.98, 4.49], [9.39, 9.96, 11.56], [3.46, 5.06, 6.86], [8.52, 5.68, 11.17], [6.0, 3.75, 7.15], [12.07, 11.89, 6.28], [0.05, 0.26, 1.05], [6.96, 2.08, 3.36], [2.99, 4.35, 4.61], [9.9, 3.39, 4.05], [6.27, 2.4, 9.07], [9.95, 3.21, 7.89], [10.82, 8.06, 9.27], [8.62, 8.27, 8.53], [3.55, 10.81, 3.47], [9.64, 8.53, 4.97], [1.59, 10.27, 2.18], [4.71, 9.7, 1.37], [2.77, 7.08, 11.33], [0.21, 11.57, 11.0], [1.05, 8.36, 6.35], [4.86, 11.18, 11.63], [9.76, 6.27, 5.51], [8.63, 11.74, 0.62], [3.55, 0.96, 11.32], [1.05, 4.37, 0.83], [10.12, 1.3, 0.82], [5.8, 6.38, 3.26], [2.78, 2.03, 4.73], [3.84, 5.32, 2.57], [2.94, 0.43, 9.18], [8.61, 4.93, 7.06], [12.0, 4.48, 2.75], [7.56, 8.89, 10.53], [9.47, 11.78, 4.18], [1.87, 10.66, 9.54], [1.0, 5.54, 4.39], [3.35, 10.94, 5.94], [1.46, 2.01, 8.35], [1.4, 10.47, 7.2], [5.09, 10.02, 7.21], [7.64, 1.96, 10.96], [0.21, 6.91, 8.02], [8.71, 1.21, 7.95], [4.82, 5.93, 11.07], [4.32, 8.24, 8.47], [6.4, 10.82, 9.9], [5.03, 0.57, 8.22], [4.04, 3.69, 0.93], [5.51, 6.23, 8.8], [7.83, 6.1, 8.89], [0.5, 8.17, 2.2], [11.95, 8.72, 4.39], [8.59, 8.36, 2.83], [9.21, 3.44, 11.91], [6.37, 0.51, 4.96], [2.64, 3.95, 8.82], [8.38, 9.65, 6.58], [3.35, 0.83, 2.77], [11.83, 5.53, 6.22], [11.94, 1.26, 9.71], [8.85, 6.1, 3.29], [4.36, 3.09, 10.35], [8.26, 12.04, 6.17], [6.52, 0.53, 0.22], [5.27, 1.83, 1.8], [3.13, 7.34, 6.61], [9.91, 4.64, 1.86], [4.78, 7.61, 4.93], [4.34, 0.85, 6.02], [2.05, 6.5, 1.34], [10.78, 3.24, 10.13], [11.22, 8.59, 0.33], [10.82, 10.37, 9.8], [2.1, 1.45, 0.87], [0.87, 1.74, 6.1], [10.63, 6.74, 11.26], [11.35, 3.26, 5.97], [9.23, 1.49, 2.95]]}}, "density": {"method": "It's an input.", "g_per_cm3": 2.34}, "pressure": {"method": "The static pressure at that density, in r²SCAN+rVV10 by our DFT code.", "known_error": "It was within 1.5 GPa of VASP's in 19 films. It depends on the quench, and isn't a prediction of a deposited film's stress.", "gpa": 0.9}, "thermal_conductivity": {"method": "Calculated by the harmonic theory of Allen and Feldman, in r²SCAN+rVV10 without spin, by our plane-wave PAW DFT code. That relaxed the cell's atoms again at its volume, to 0.003 eV/Å, and found its force constants by perturbation theory, at 500 eV and the k-point (¼, ¼, ¼). They were interpolated to 4×4×4 wavevectors. The long-ranged forces of the Born charges are left out in this cell, where the filled and empty levels at that k-point, which may be a defect's, lie within 0.5 eV, and the levels there are smeared by 0.05 eV. A mode's diffusivity sums its couplings to the others by the heat flux, and we gave that sum's delta function a Gaussian's standard deviation of 1.2 meV, which is four spacings of the lower half of the modes. The modes have Bose–Einstein statistics, and the structure is frozen at every temperature. Anharmonicity, the long free paths of sound waves, any electrons' heat and a film's interfaces are left out.", "known_error": "It failed its check, and can read far too low. For 17 films of silicon nitride, silicon and carbon at room temperature, it gave a median 0.7 of the measured value, and 0.4 to 1.0 for eight in ten. It told them apart no better than one constant does. Hydrogenated silicon came out at a third of the measured value, and a bulk diamond-like carbon at under a tenth. Three carbon films read 0.8 to 1.5 at room temperature, and 0.4 to 0.9 at 100 K.", "cautions": ["Some of these results are doubtful; see the notes after them."], "at_300_k_w_per_m_k": 0.707, "along_x_y_and_z_at_300_k_w_per_m_k": [0.67, 0.688, 0.763], "by_temperature_w_per_m_k": {"100 K": 0.421, "150 K": 0.555, "200 K": 0.632, "250 K": 0.678, "300 K": 0.707, "400 K": 0.739, "500 K": 0.756, "600 K": 0.765}, "notes_on_the_results": {"cautions": ["In this cell, halving or doubling the Gaussian changes the value at 100 K by 14%."]}}, "run_times": ["r²SCAN+rVV10 relaxation, perturbation theory and Allen–Feldman sums in our DFT code (106 atoms): 758 s on 16 vCPUs (AMD EPYC)."]}